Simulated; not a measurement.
{"material": "GaN with Zn on 25% of the cation sites and Hf on 25% of the cation sites, stress-free", "wanted": "its permittivity, stiffness and piezoelectric constants", "series": ["GaN with 12 X on cation sites and 12 Hf on cation sites, in a cell of 48 formula units, stress-free: the element X changes", "GaN with 12 Zn on cation sites and 12 X on cation sites, in a cell of 48 formula units, stress-free: the element X changes", "GaN with n Zn on cation sites and n Hf on cation sites, in a cell of 48 formula units, stress-free: the number n changes"], "method": "Plane-wave PAW DFT in our DFT code, at 0 K, in a neutral periodic cell of 48 formula units, Ga24Zn12Hf12N48, with a smooth cutoff centred at 570 eV (510 in HSE06). Structures were searched with the learned potential PET-MAD, and relaxed on the forces of r²SCAN+rVV10. The cations are in one fixed quasi-random arrangement. The cell's a and c are relaxed, and it keeps its hexagonal shape. Values in r²SCAN, PBEsol, LDA and HSE06 are each relaxed again in that functional, on its own lattice. Gaps are between the last filled and the first empty level on four k-points that include Γ, after a search for lower electronic states. Optical permittivities and Born charges are by perturbation theory, on k-points that our DFT code refines. The ions' harmonic response, the stiffness and the Berry phases are by finite differences on a shifted 2×2×2 k-mesh, and in HSE06 on those four points.", "definitions": "Permittivities are relative and at fixed strain, stiffnesses are at fixed field, and piezoelectric constants are the proper ones. All are those of one domain, with no part from moving walls, hopping defects or a change of phase. Axis 3 is c, from a cation to the anion that it bonds along c, and the tensors are averaged about it. d33f = e33/C33 and e31f = e31 − e33·C13/C33 are a clamped film's, kt² = e33²/(e33² + ε₀·ε33·C33), and the sound speed is the longitudinal one at open circuit. The effective polar frequency is that at which one vibration with all the Born charges' strength would give the ions' part of the permittivity. The shifts are means along axis 3, for a field or a strain along it, and linearity is tested only there. Coordinations are Hoppe's effective ones.", "known_errors": ["Mean errors of r²SCAN+rVV10 against measurements at room temperature, with marks that were set beforehand: undoped wurtzites' stiffness, 5% on 15 values (mark 10%); undoped wurtzites' piezoelectric constants, 17% on 6 values (mark 20%); undoped wurtzites' static permittivity, 8% on 5 values (mark 15%); d33 in wurtzite alloys other than AlScN, 57% on 4 values (mark 30%), which misses; their gain in d33, 37% on 6 changes with doping (mark 50%); wurtzites' optical permittivity, 12% on 11 values (mark 10%) and 37% on 5 changes with doping (mark 50%), which misses.", "For GaN alone, the sizes were off by these amounts: static permittivity +0 to +1% (2 values); stiffness −2 to +5% (5 values); optical permittivity +1% (1 value).", "Most alloys' measured values are films' or resonators', and laboratories differ by up to about half, so that error may not all be the method's. Strained films, GaN's piezoelectric constants and hosts other than AlN, GaN and ZnO weren't checked against measurements.", "Against denser k-meshes, in three alloys, the semilocal permittivities, stiffnesses and e33 moved by 0.2% at most, and the shears' e by under 2%.", "In 8 polar cells VASP, along our DFT code's patterns of shifts, differed on average by 12.6% in the ions' part of ε33, 1.2% in e33 and 0.3% in C33.", "In 12 nitride alloys, the standard deviation between two or three quasi-random arrangements was 0 to 8% in e33, 1 to 12% in d33f and 0 to 5% in ε33."], "phases": {"wurtzite": {"static_permittivity_33": {"r²SCAN+rVV10": 15.89, "r²SCAN": 15.47, "PBEsol": 16.95, "LDA": 16.89, "HSE06": 16.08}, "static_permittivity_11": {"r²SCAN+rVV10": 11.18, "r²SCAN": 11.26, "PBEsol": 11.89, "LDA": 11.54, "HSE06": 10.86}, "optical_permittivity_33": {"r²SCAN+rVV10": 6.29, "r²SCAN": 6.25, "PBEsol": 6.96, "LDA": 6.85, "HSE06": 5.79}, "optical_permittivity_11": {"r²SCAN+rVV10": 6.11, "r²SCAN": 6.07, "PBEsol": 6.73, "LDA": 6.64, "HSE06": 5.62}, "e33_C_per_m2": {"r²SCAN+rVV10": 2.51, "r²SCAN": 2.29, "PBEsol": 2.54, "LDA": 2.75, "HSE06": 2.48}, "e31_C_per_m2": {"r²SCAN+rVV10": -0.51, "r²SCAN": -0.45, "PBEsol": -0.5, "LDA": -0.56, "HSE06": -0.46}, "e15_C_per_m2": {"r²SCAN+rVV10": -0.27, "r²SCAN": -0.24, "PBEsol": -0.26, "LDA": -0.29, "HSE06": -0.23}, "d33_pm_per_V": {"r²SCAN+rVV10": 21.4, "r²SCAN": 18.4, "PBEsol": 23.7, "LDA": 25.4, "HSE06": 20.6}, "d31_pm_per_V": {"r²SCAN+rVV10": -7.7, "r²SCAN": -6.6, "PBEsol": -8.5, "LDA": -9.2, "HSE06": -7.1}, "d15_pm_per_V": {"r²SCAN+rVV10": -3.8, "r²SCAN": -3.3, "PBEsol": -3.9, "LDA": -4.1, "HSE06": -3.1}, "d33f_pm_per_V": {"r²SCAN+rVV10": 12.22, "r²SCAN": 11.0, "PBEsol": 13.25, "LDA": 13.66, "HSE06": 12.35}, "e31f_C_per_m2": {"r²SCAN+rVV10": -2.01, "r²SCAN": -1.75, "PBEsol": -2.06, "LDA": -2.32, "HSE06": -1.9}, "thickness_coupling_kt2_percent": {"r²SCAN+rVV10": 17.9, "r²SCAN": 15.5, "PBEsol": 18.3, "LDA": 20.1, "HSE06": 17.7}, "C33_GPa": {"r²SCAN+rVV10": 206, "r²SCAN": 208, "PBEsol": 192, "LDA": 202, "HSE06": 201}, "C11_GPa": {"r²SCAN+rVV10": 271, "r²SCAN": 268, "PBEsol": 258, "LDA": 275, "HSE06": 270}, "C12_GPa": {"r²SCAN+rVV10": 137, "r²SCAN": 131, "PBEsol": 130, "LDA": 141, "HSE06": 131}, "C13_GPa": {"r²SCAN+rVV10": 123, "r²SCAN": 118, "PBEsol": 118, "LDA": 129, "HSE06": 116}, "C44_GPa": {"r²SCAN+rVV10": 72, "r²SCAN": 72, "PBEsol": 67, "LDA": 70, "HSE06": 75}, "sound_speed_along_c_km_per_s": {"r²SCAN+rVV10": 5.81, "r²SCAN": 5.78, "PBEsol": 5.63, "LDA": 5.75, "HSE06": 5.78}, "gap_eV": {"r²SCAN+rVV10": 1.7, "r²SCAN": 1.7, "PBEsol": 1.3, "LDA": 1.46, "HSE06": 2.52}, "lattice_constants_A": {"r²SCAN+rVV10": [3.304, 5.207], "r²SCAN": [3.311, 5.229], "PBEsol": [3.304, 5.211], "LDA": [3.273, 5.16], "HSE06": [3.32, 5.217]}, "what_explains_them_in_r²SCAN+rVV10": {"c_over_a": 1.576, "mean_u": 0.3853, "least_and_most_buckling_of_a_column_A": [0.44, 0.68], "volume_per_cation_site_A3": 24.61, "density_g_per_cm3": 7.411, "by_element": {"Ga": {"coordination": 3.9, "bond_A": 1.953, "bader_charge_e": 1.65, "born_charge_11_33_e": [2.76, 2.85], "shift_against_N_pm_per_MV_per_cm": 0.33, "shift_against_N_pm_per_percent_of_strain": 1.04}, "Zn": {"coordination": 3.9, "bond_A": 2.036, "bader_charge_e": 1.11, "born_charge_11_33_e": [1.94, 2.05], "shift_against_N_pm_per_MV_per_cm": 0.37, "shift_against_N_pm_per_percent_of_strain": 1.08}, "Hf": {"coordination": 3.9, "bond_A": 2.048, "bader_charge_e": 2.33, "born_charge_11_33_e": [3.6, 4.12], "shift_against_N_pm_per_MV_per_cm": 0.59, "shift_against_N_pm_per_percent_of_strain": 3.0}, "N": {"coordination": 3.9, "bond_A": 1.996, "bader_charge_e": -1.68, "born_charge_11_33_e": [-2.76, -2.97]}}, "largest_shear_stress_that_the_held_shape_leaves_GPa": 0.5, "effective_polar_frequency_11_33_per_cm": [507, 394], "ions'_part_of_the_permittivity_33": {"linear": 9.6, "between fields of ±1 MV/cm": 9.64}, "with_the_ions_clamped": {"e33_C_per_m2": -0.89, "C33_GPa": 384}, "ions'_part_of_e33_C_per_m2": {"linear": 3.4, "between strains of ±0.5%": 3.4}}}}, "changes": {"from": "GaN, stress-free", "the wurtzite phase's static permittivity along c": {"r²SCAN+rVV10": 5.35, "r²SCAN": 4.84, "PBEsol": 5.76, "LDA": 6.19, "HSE06": 5.8, "methods_agree_on_the_sign": "yes"}, "the wurtzite phase's e33, in C/m²": {"r²SCAN+rVV10": 1.72, "r²SCAN": 1.56, "PBEsol": 1.79, "LDA": 1.94, "HSE06": 1.71, "methods_agree_on_the_sign": "yes"}, "the wurtzite phase's d33 with its plane clamped, in pm/V": {"r²SCAN+rVV10": 10.26, "r²SCAN": 9.18, "PBEsol": 11.29, "LDA": 11.68, "HSE06": 10.43, "methods_agree_on_the_sign": "yes"}, "the wurtzite phase's thickness coupling kt², in %": {"r²SCAN+rVV10": 16.3, "r²SCAN": 14.1, "PBEsol": 16.8, "LDA": 18.4, "HSE06": 16.1, "methods_agree_on_the_sign": "yes"}, "the wurtzite phase's C33, in GPa": {"r²SCAN+rVV10": -198, "r²SCAN": -191, "PBEsol": -190, "LDA": -207, "HSE06": -200, "methods_agree_on_the_sign": "yes"}}, "r²SCAN+rVV10_structure_of_the_wurtzite_phase": {"cell_A": [[9.912, 0.0, 0.0], [0.0, 11.445, 0.0], [0.0, 0.0, 10.413]], "fractional_positions": {"Ga": "0.9975 0.0080 0.0059; 0.1656 0.2441 0.0016; 0.9999 0.0083 0.5019; 0.1623 0.2459 0.5031; 0.0045 0.1712 0.7513; 0.1712 0.4088 0.7481; 0.9976 0.6666 0.2550; 0.9975 0.4942 0.5113; 0.9974 0.6605 0.7451; 0.3252 0.1655 0.2525; 0.5014 0.4076 0.2517; 0.4983 0.2433 0.5119; 0.4990 0.9258 0.2520; 0.4947 0.9360 0.7541; 0.8361 0.2435 0.9921; 0.6696 0.0012 0.5014; 0.8375 0.2447 0.5089; 0.6672 0.1698 0.7489; 0.8295 0.4118 0.7488; 0.6644 0.4945 0.9939; 0.8420 0.9183 0.2550; 0.6701 0.4918 0.5095; 0.8340 0.7497 0.5005; 0.6773 0.6569 0.7556", "Zn": "0.0098 0.1613 0.2523; 0.1684 0.4049 0.2511; 0.1645 0.9319 0.2516; 0.1707 0.9302 0.7530; 0.3299 0.0062 0.0052; 0.3282 0.0097 0.4999; 0.3290 0.1615 0.7458; 0.4981 0.4162 0.7488; 0.3313 0.4933 0.0034; 0.3259 0.6605 0.7555; 0.6721 0.9988 0.0010; 0.8340 0.7573 0.0020", "Hf": "0.0024 0.4970 0.9899; 0.1529 0.7634 0.9922; 0.1607 0.7578 0.5051; 0.4947 0.2499 0.9839; 0.5043 0.7571 0.9702; 0.3320 0.6690 0.2289; 0.3321 0.4922 0.4903; 0.5034 0.7559 0.5195; 0.6682 0.1600 0.2461; 0.8406 0.4112 0.2515; 0.6698 0.6682 0.2436; 0.8368 0.9180 0.7487", "N": "0.9916 0.9990 0.1894; 0.1703 0.2455 0.1857; 0.9965 0.1691 0.4455; 0.1540 0.4139 0.4468; 0.9967 0.0118 0.6885; 0.1604 0.2520 0.6876; 0.9991 0.1697 0.9389; 0.1686 0.4085 0.9357; 0.0005 0.5066 0.1874; 0.1531 0.7468 0.1922; 0.9920 0.6595 0.4441; 0.1542 0.9219 0.4459; 0.9977 0.4948 0.6990; 0.1569 0.7477 0.6987; 0.9926 0.6648 0.9311; 0.1571 0.9308 0.9451; 0.3412 0.0038 0.2007; 0.4976 0.2492 0.1874; 0.3328 0.1803 0.4389; 0.5140 0.4086 0.4407; 0.3375 0.9949 0.6856; 0.5068 0.2477 0.6949; 0.3232 0.1703 0.9398; 0.5018 0.4235 0.9450; 0.3429 0.4961 0.2130; 0.5060 0.7597 0.1788; 0.3372 0.6730 0.4357; 0.5136 0.9147 0.4402; 0.3257 0.4977 0.6827; 0.5108 0.7506 0.7185; 0.3254 0.6697 0.9643; 0.5018 0.9280 0.9367; 0.6716 0.9892 0.1990; 0.8331 0.2483 0.1819; 0.6698 0.1659 0.4444; 0.8341 0.4130 0.4489; 0.6645 0.0054 0.6884; 0.8335 0.2502 0.6943; 0.6742 0.1675 0.9387; 0.8271 0.4101 0.9410; 0.6666 0.4940 0.1896; 0.8403 0.7520 0.2008; 0.6675 0.6623 0.4438; 0.8346 0.9150 0.4481; 0.6738 0.5003 0.6918; 0.8340 0.7416 0.6872; 0.6768 0.6567 0.9448; 0.8416 0.9207 0.9396"}}, "run_times": ["one phase's search with PET-MAD, and its r²SCAN+rVV10 relaxations in our DFT code, 2 runs (96 atoms): 148 to 219 s each on 8 vCPUs (AMD EPYC).", "r²SCAN+rVV10 relaxations and responses to fields and strains, for 1 phase, in our DFT code (96 atoms): 150 s on one H200.", "the phases relaxed again in r²SCAN, in our DFT code, with steps from PET-MAD (96 atoms): 88 s on 8 vCPUs (AMD EPYC).", "r²SCAN relaxations and responses to fields and strains, for 1 phase, in our DFT code (96 atoms): 92 s on one H200.", "the phases relaxed again in PBEsol, in our DFT code, with steps from PET-MAD (96 atoms): 58 s on 8 vCPUs (AMD EPYC).", "PBEsol relaxations and responses to fields and strains, for 1 phase, in our DFT code (96 atoms): 87 s on one H200.", "the phases relaxed again in LDA, in our DFT code, with steps from PET-MAD (96 atoms): 68 s on 8 vCPUs (AMD EPYC).", "LDA relaxations and responses to fields and strains, for 1 phase, in our DFT code (96 atoms): 93 s on one H200.", "HSE06 relaxations and responses to fields and strains, for 1 phase, in our DFT code (96 atoms): 262 s on one H200."]}